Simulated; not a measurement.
{"formula": "CaFe2Ge3", "space_group": "Cmcm", "property": "altermagnetism and spin splitting", "method": {"name": "r²SCAN", "program": "dft", "known_error": "Its classing of a given order agreed with a second analysis for all 137 antiferromagnets in our tests, so it is as sure as the calculated order and structure."}, "notes": ["The remaining notes are on the crystal's structure and ground state.", "r²SCAN puts the magnetic metals Cr, Fe and Co too low in energy beside many of their compounds, so one that has been made can seem unstable, most of all where that element is among its competing phases.", "r²SCAN can give a metal moments that are too large, or that the real one lacks, and can choose the wrong order."], "values": {"is_altermagnet": false, "largest_spin_moment_within_a_sphere_μB": 2.28, "best_other_order_less_best_altermagnet_meV_per_magnetic_atom": -287}, "structure": {"cell": {"a": 10.09, "b": 7.588, "c": 5.262}, "sites": [["Ca", "4c", 0, 0.1638, 0.25], ["Fe", "8e", 0.3013, 0, 0], ["Ge", "4c", 0, 0.5645, 0.25], ["Ge", "8g", 0.178, 0.7943, 0.25]], "relaxed_in": "r²SCAN", "starting_structure": "a calculated one from the Alexandria database"}, "ground_state": {"method": "r²SCAN", "program": "dft", "energy_above_hull_meV_per_atom": 167, "magnetic_order": "antiferromagnetic"}, "notes_on_the_results": {"notes": ["In the calculated order, spins are parallel out to 2.63 Å, and opposed in all of the Fe–Fe pairs at 3.93 Å and in all at 4.01 Å. The real crystal's pattern can be another.", "It isn't an altermagnet, since an inversion takes one spin's atoms to the other's, which makes the two spins' bands the same at every k-point. Of the orders that were searched, the best altermagnet lies 287 meV per Fe higher. That compares the best order of each sort on the structure and k-points of the search's rougher runs, and so leaves out what each gains by relaxing."]}}